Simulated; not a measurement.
{"title": "Dissociative adsorption, on bare Ir(111): GaMe₃ dissociates at its bond to Me", "sort": "dissociative adsorption", "process": "Steps of this sort occur in chemical vapour and atomic layer deposition. These molecules and this surface are one of many combinations that were calculated for comparison, and need not be a working process.", "equation": "GaMe₃ → GaMe₂* + Me*", "notation": "A star marks what is bound to the surface. Me is methyl.", "surface": "bare Ir(111)", "molecules": ["GaMe₃, trimethylgallium (TMGa)"], "series": [{"series": "on several surfaces: GaMe₃ dissociates at its bond to Me", "what_changes": "the surface", "here": "bare Ir(111)"}, {"series": "on bare Ir(111): MMe₃ dissociates at its bond to Me", "what_changes": "the central atom M", "here": "Ga"}], "method": {"slab": "The slab was cut from the bulk crystal, with 4 atomic layers. The lowest 2 are held at the bulk's places. The cell has r²SCAN+rVV10's own lattice constants. For this record DFT relaxed all but the 32 held atoms of the slab's 64 (Ir₆₄), in a periodic cell of 10.84 by 10.84 Å at 120° (1.02 nm²) that is 25 Å high.", "dft": "Plane-wave PAW DFT in our DFT code, with a cutoff of 570 eV (around which the plane waves fade out), a 3×3 mesh of k-points shifted from Γ by 0.5 and 0.5 of a step, Gaussian smearing of 0.2 eV and a dipole correction. Each gas is one molecule in a box, at the same cutoff. Structures were converged on r²SCAN+rVV10's own forces, to 0.03 eV/Å unless a doubt says otherwise, by our optimiser, in which a learned potential only chooses the next point. Each energy is then a single point with a search for lower electronic states, magnetic ones included. The values in rev-vdW-DF2 and RPBE are such single points on r²SCAN+rVV10's structures, and not those methods' own minima or saddles. RPBE has no dispersion term, so can put a state that dispersion binds, as it does a large adsorbed molecule, far too high.", "search": "Paths were searched with the potential PET-MAD (PET-MAD-S 1.6, learned from r²SCAN without spin), with D3(BJ) added. From 4 choices of reacting atoms it relaxed 211 poses with the bonds half made, tried to climb from 23 of them to saddles, and drove the bonds from 20 other starts, and found 10 paths, repeats included. The choices were of these sorts: over one Ir atom; with the molecule's Ga brought to an Ir atom bonded to nine Ir, and its C to an Ir atom bonded to nine Ir. A second learned potential made 86 further searches for saddles and relaxed 200 poses of the adsorbed gas. One of the lowest paths was then tried in DFT. A lower path, or another reaction altogether, may exist. Any barrier between the gas and the path's start wasn't searched for in DFT.", "zero_point_terms": "They are harmonic, from the vibrations of 14 atoms at and around the reacting bonds, with all the others held. Each is for r²SCAN+rVV10's own states, and needn't suit a method whose value is between others."}, "known_errors": ["This sort of step missed our check against measurements. Against 10 barriers from the gas to the dissociation of H₂, CH₄ and NH₃ on elemental metals, derived from experiments, r²SCAN+rVV10 was off by 0.34 eV on average (55% of their mean size), and too low in 9. Of 24 differences over 0.3 eV between those cases, r²SCAN+rVV10 had the right sign in 24, and was off by 0.26 eV (35%) on average. Most of the references are for a rigid face, where ours relaxes. That of H₂ on Ru is on the way in from the gas, where ours is a later saddle. No precursor was checked.", "In 97 random steps of this kind, searched with one potential, a second search with twice the tries found a path more than 0.1 eV lower, or one with no barrier, in 16, where barriers averaged 0.9 eV. Three slower ones hadn't ended, and neither search can find a mechanism that wasn't among its routes.", "On our structures, mostly of non-metals, VASP's single points repeated 133 of r²SCAN+rVV10's barriers to 0.008 eV on average (1% of their mean size), and 159 reaction energies to 0.012 eV (1%). A finer k-mesh moved such values by under 0.01 eV on average (under 1%), and by 0.17 eV at most.", "Energies are electronic ones, extrapolated to no smearing, with no zero-point, thermal or entropy terms and no spin–orbit coupling. They hold for this slab and coverage, and the slab's size wasn't varied for this case."], "reacting_bonds": {"site_and_mechanism": "over one Ir atom (as the search began, since a pair that it drew together doesn't meet on the path)", "bonds_to_break": ["Ga65–C70"], "pairs_that_the_search_drew_together": ["Ga65–Ir52", "C70–Ir52"]}, "outcome": "No barrier was found along this path. DFT followed it downhill to the reacted state. It starts 0.56 eV below the reactants apart, with the gas's nearest atom 3.6 Å from one of the surface's.", "values": [{"quantity": "barrier from the path's start to its end", "definition": "No saddle was found, in r²SCAN+rVV10. The other methods didn't test that.", "eV": {"r²SCAN+rVV10": 0.0}}, {"quantity": "reaction energy", "definition": "The energy of the path's end less that of the reactants apart. It's negative where the step releases energy. The product is the minimum in which this path ends, and may not be the lowest.", "eV": {"r²SCAN+rVV10": -2.32, "rev-vdW-DF2": -1.98, "RPBE": -0.65}, "agreement": "The slab's 2 methods with dispersion agree on the sign, and span 0.34 eV, or 15% of r²SCAN+rVV10's value. RPBE, without dispersion, has the same sign as r²SCAN+rVV10.", "zero_point_term_to_add_eV": {"r²SCAN+rVV10": 0.04}}], "notes": ["A separate search over sites and conformers found no product of this equation alone that lies more than 0.05 eV below this path's."], "states": {"about": "All of these are r²SCAN+rVV10's, unless a key names another method. An atom's number is its place in the cell, and a bonded neighbour is any atom within about 1.3 times the sum of the covalent radii, which at a saddle can be a mere contact. Energies count from the surface before the step, with any arriving gas far away. Where a molecule has no bound empty level, its LUMO is a state of its box. A d band's centre is taken from 10 eV below the Fermi level to 5 eV above. The dipole is the whole cell's, and is positive where its positive end is on top.", "in_order": [{"state": "the surface before the step", "is": "a minimum", "bonded_neighbours_Å": {"Ir52": "9 Ir at 2.68 to 2.71"}, "bader_charges_e": {"Ir52": -0.07}, "work_function_eV": 5.63, "d_band_centres_from_the_fermi_level_eV": {"Ir52": -2.39}, "dipole_e_Å": 0.01}, {"state": "the arriving gas", "is": "a molecule of GaC₃H₉", "lengths_Å": {"Ga65–C70": 1.96}, "bonded_neighbours_Å": {"Ga65": "C66 1.96, C70 1.96, C74 1.96", "C70": "H73 1.09, H72 1.09, H71 1.09, Ga65 1.96"}, "bader_charges_e": {"Ga65": 1.31, "C70": -0.41}, "homo_lumo_gap_eV": {"r²SCAN+rVV10": 5.43}}, {"state": "the path's start", "is": "no minimum, but the point from which DFT's free relaxation began, as the potential's search placed it", "energy_eV": -0.56, "lengths_Å": {"Ga65–C70": 1.97, "Ga65–Ir52": 4.03, "C70–Ir52": 3.91}}, {"state": "the path's end", "is": "a minimum", "energy_eV": -2.32, "lengths_Å": {"Ga65–C70": 3.3, "Ga65–Ir52": 3.73, "C70–Ir52": 2.11}, "bonded_neighbours_Å": {"Ir52": "C70 2.11, 9 Ir at 2.71 to 2.77", "Ga65": "C66 1.99, C74 1.99, Ir51 2.65, Ir56 2.65, Ir55 2.67", "C70": "H73 1.09, H72 1.09, H71 1.09, Ir52 2.11"}, "bader_charges_e": {"Ir52": 0.09, "Ga65": 1.07, "C70": -0.16, "sum over the atoms from the gas": 0.26}, "work_function_eV": 5.03, "dipole_e_Å": 0.35, "other_bonds_since_the_reactants": "Ir51–Ga65, Ir55–Ga65 and Ir56–Ga65 formed"}]}, "structures": {"about": "Positions in Å of the reacting groups and the atoms that hold them, with the vacuum along +z. The slab is periodic in its plane, so two bonded atoms may be printed a cell apart. The minima and saddles are r²SCAN+rVV10's.", "the path's start": "Ir51 2.71 1.57 12.57; Ir52 1.36 3.91 12.58; Ir55 5.42 1.56 12.57; Ir56 4.07 3.91 12.58; Ga65 2.33 3.79 16.49; C66 3.43 5.42 16.52; H67 4.35 5.32 15.94; H68 3.73 5.60 17.56; H69 2.89 6.31 16.17; C70 0.37 3.91 16.36; H71 -0.01 3.90 17.39; H72 -0.07 3.05 15.86; H73 0.02 4.83 15.89; C74 3.18 2.08 16.95; H75 2.45 1.29 17.14; H76 3.86 1.74 16.16; H77 3.78 2.22 17.85", "the path's end": "Ir51 2.70 1.56 12.59; Ir52 1.33 3.93 12.70; Ir55 5.44 1.55 12.61; Ir56 4.07 3.93 12.59; Ga65 4.04 2.37 14.73; C66 4.93 3.76 15.84; H67 6.00 3.55 15.81; H68 4.55 3.66 16.86; H69 4.77 4.77 15.48; C70 1.19 4.01 14.81; H71 2.12 4.41 15.22; H72 1.00 3.01 15.20; H73 0.37 4.67 15.11; C74 3.08 0.99 15.80; H75 2.16 0.61 15.35; H76 3.78 0.16 15.92; H77 2.86 1.44 16.77"}, "run_times": ["search for the step's paths with the learned potential PET-MAD and D3(BJ) (77 atoms): 2,268 s on 16 vCPUs (AMD EPYC).", "first guesses at the step's saddles with the learned potential PET-MAD and D3(BJ) (77 atoms): 425 s on 16 vCPUs (AMD EPYC).", "searches for saddles and their ends with a learned potential, and not DFT, 2 runs (77 atoms): 20 to 84 s each on one shared H100.", "relaxations with a learned potential, and not DFT, 2 runs (77 atoms): 44 to 58 s each on one shared H100.", "checks of the proposed structures with the learned potential PET-MAD and D3(BJ), 2 runs (77 atoms): 16 to 61 s each on 8 vCPUs (AMD EPYC, Intel Xeon).", "r²SCAN+rVV10 relaxation in our DFT code, with the learned potential PET-MAD choosing the steps, 6 runs (64 to 77 atoms): 95 to 931 s each on 16 vCPUs (AMD EPYC, Intel Xeon).", "r²SCAN+rVV10 single point in our DFT code, with a search for lower electronic states, 8 runs (64 to 77 atoms): 545 to 2,080 s each on 16 vCPUs (AMD EPYC, Intel Xeon, Intel Xeon 6975P-C).", "r²SCAN+rVV10 relaxation of a molecule in our DFT code, with the learned potential PET-MAD choosing the steps (13 atoms): 85 s on 8 vCPUs (AMD EPYC 9755).", "r²SCAN+rVV10 single point of a molecule in our DFT code, with a search for lower electronic states (13 atoms): 75 s on 8 vCPUs (AMD EPYC 9755).", "r²SCAN+rVV10 search for saddles and their ends in our DFT code, with the learned potential PET-MAD choosing the steps (77 atoms): 894 s on 16 vCPUs (AMD EPYC).", "search for the lowest product with the learned potential PET-MAD and D3(BJ) (77 atoms): 363 s on 16 vCPUs (AMD EPYC).", "rev-vdW-DF2 single point of a molecule in our DFT code, with a search for lower electronic states (13 atoms): 25 s on 8 vCPUs (Intel Xeon).", "RPBE single point of a molecule in our DFT code, with a search for lower electronic states (13 atoms): 14 s on 8 vCPUs (Intel Xeon).", "rev-vdW-DF2 single point in our DFT code, with a search for lower electronic states, 2 runs (64 to 77 atoms): 251 to 402 s each on 16 vCPUs (AMD EPYC, Intel Xeon).", "RPBE single point in our DFT code, with a search for lower electronic states, 2 runs (64 to 77 atoms): 260 to 992 s each on 16 vCPUs (AMD EPYC, Intel Xeon).", "r²SCAN+rVV10 force constants by finite differences in our DFT code, 2 runs (64 to 77 atoms): 198 to 5,336 s each on 16 vCPUs (AMD EPYC, Intel Xeon).", "r²SCAN+rVV10 force constants by finite differences in our DFT code (13 atoms): 496 s on 8 vCPUs (Intel Xeon)."]}